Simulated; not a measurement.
{"formula": "Ra6NpO8", "space_group": "Fm-3m", "property": "magnetic ordering temperature, exchange couplings and magnons", "method": {"name": "r²SCAN+U (U = 1 eV on Np) fit to collinear orders' energies, with a classical Monte Carlo", "program": "The DFT code and UppASD 6.0.2", "known_error": "Our tests had too few crystals with such spins to give its error."}, "notes": ["These values belong to the calculated collinear order, which may well not be the real one, and another order would have others.", "The couplings are from the energies of collinear orders, with the relaxed crystal held. 4 runs were made, in cells of up to 30 atoms. The k-meshes have 16 to 18 points.", "The remaining notes are on the crystal's structure and ground state.", "Nearly all the compounds of Ra from which the hull is built are copies of like elements' compounds, so a missing competing phase is likelier than usual.", "The ground state's moments on neptunium are the spins alone, without the orbital moments that spin–orbit coupling brings. The real moments on neptunium, and their order, may be quite different, or they may vanish.", "With spin–orbit coupling a gap in r²SCAN+U is usually too narrow, so it needn't be nearer the real one than the gap without.", "r²SCAN+U can choose the wrong magnetic order, or give one to a crystal that really has none."], "caution": "The crystal's structure or ground state is in some doubt; see the notes after the results.", "values": {"curie_temperature_K": null}, "structure": {"cell": {"a": 11.227}, "sites": [["Ra", "24d", 0, 0.25, 0.25], ["Np", "4a", 0, 0, 0], ["O", "8c", 0.25, 0.25, 0.25], ["O", "24e", 0.2042, 0, 0]], "relaxed_in": "r²SCAN+U (U = 1 eV on Np)", "starting_structure": "a guess, made by putting other elements into another crystal's structure, with its cell estimated from like compounds, by learned potentials and a fit to DFT's volumes"}, "ground_state": {"method": "r²SCAN+U", "program": "dft", "energy_above_hull_meV_per_atom": 32, "magnetic_order": "ferromagnetic", "kind_of_order_is_decided_in_this_method": false}, "notes_on_the_results": {"notes": ["Because of the f moments of Np, none of the figures below is given as a value.", "They are fitted to E = −Σ J e·e over pairs of unit vectors, so a positive J favours parallel spins. There is 1 coupling, out to 7.9 Å, which takes in those of longer bonds. The fit misses the energies by 0.00 meV per spin, where those energies span 0.07 meV per spin. The spins are Np 3.0 μB, by the orders' net moments. Spin–orbit coupling is left out, and the functional describes the f moments of Np badly, so what follows may be far from the truth. One of the orders lies 0.06 meV per spin below the calculated order.", "No coupling reaches 0.01 meV, so its spins are as good as free, and there are no values.", "The remaining notes are on the crystal's structure and ground state.", "The magnetic order is undecided, since the lowest states are too close to rank with confidence. The spins lie 7.9 Å or more apart and hardly couple, so they would be paramagnetic at all but the lowest temperatures.", "The gap depends on the order: in r²SCAN+U and on the same k-points, another state, with opposed spins and no net moment, has a gap that is 0.07 eV wider."]}, "run_times": {"this_property": ["r²SCAN+U single point, 4 runs (30 atoms, spin-polarised): from 2.0 min (16 k-points) to 4.3 min (18 k-points) on 4 vCPUs (Intel Xeon), summing to 11 min."]}}